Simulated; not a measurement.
{"formula": "AlSnO3", "space_group": "P-31m", "property": "Mössbauer parameters", "of": {"nucleus": "119Sn"}, "method": {"name": "r²SCAN", "program": "dft", "known_error": "In our tests its isomer shifts missed 27 measured ones by 0.12 mm/s on average, and its splittings were typically a quarter off, and too large for tin(II)."}, "notes": ["The parameters are for atoms at rest. Velocities are for the γ ray of 23.87 keV. The splitting has the sign of eQVzz, for the excited level's tabulated quadrupole moment Q of −132 mb (Stone, IAEA, INDC(NDS)-0833, 2021).", "The isomer shift is against CaSnO₃ or SnO₂, from the density at the nucleus by a straight line that is fitted to the measured shifts of 27 sites. How well it ranks similar crystals hasn't been tested.", "Spin–orbit coupling is left out, which can move the gradients at and beside Sn. In our tests it moved some heavy elements' by next to nothing, and Bi's in Bi₂Se₃ by over half.", "The remaining notes are on the crystal's structure and ground state.", "The gap in r²SCAN is typically 20 to 30% too narrow, by our tests."], "structure": {"cell": {"a": 4.969, "c": 6.459}, "sites": [["Al", "2c", "1/3", "2/3", 0], ["Sn", "2e", 0, 0, 0.2839], ["O", "6k", 0.3636, 0, 0.161]], "relaxed_in": "r²SCAN", "starting_structure": "a calculated one from the Alexandria database"}, "values": {"sites": {"Sn": {"isomer_shift_mm_per_s": 1.01, "quadrupole_splitting_mm_per_s": 0.73, "Vzz_1e21_V_per_m2": -8.82, "asymmetry": 0, "Vzz_axis": "along c"}}}, "ground_state": {"method": "r²SCAN", "program": "dft", "energy_above_hull_meV_per_atom": 122, "magnetic_order": "none"}, "notes_on_the_results": {"notes": ["By Löwdin's projections, Sn's valence shell holds 1.02 s and 1.59 p electrons, of which the p orbital along the axis of Vzz holds 0.72 electrons, and the two across it 0.43 each on average. These counts move charge from anions to cations, so they compare only between sites with like neighbours, and to about 0.03 electron. In our tests such counts followed large changes of a gradient, but not always those of about 10%. In a few test crystals an s electron was worth about +3.6 mm/s of shift, and a p electron −0.4."]}, "run_times": {"this_property": ["r²SCAN single point with electric field gradients (10 atoms, 294 k-points): 7 s on 4 vCPUs (AMD EPYC).", "r²SCAN single point (10 atoms, 294 k-points): 7 s on 4 vCPUs (AMD EPYC).", "Together these used 56 vCPU-seconds."]}}